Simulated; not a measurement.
{"formula": "CaRuAl4", "space_group": "Pmma", "property": "Mössbauer parameters", "of": {"nucleus": "99Ru"}, "method": {"name": "r²SCAN", "program": "dft", "known_error": "In our tests its isomer shifts missed 11 measured ones by 0.06 mm/s on average, of a range of 1.9."}, "notes": ["The parameters are for atoms at rest. Velocities are for the γ ray of 89.4 keV. The coupling is eQVzz, for the excited level's tabulated quadrupole moment Q of +231 mb (Stone, IAEA, INDC(NDS)-0833, 2021).", "The isomer shift is against Ru metal, from the density at the nucleus by a straight line that is fitted to the measured shifts of 11 sites. Four of those are complex ions, which we calculated in salts of our own choice. We haven't compared this nucleus's calculated couplings with measured ones."], "caution": "Some of these results are doubtful; see the notes after them.", "values": {"sites": {"Ru": {"isomer_shift_mm_per_s": -0.18, "quadrupole_coupling_mm_per_s": 0.03}}}, "structure": {"cell": {"a": 7.821, "b": 4.074, "c": 7.013}, "sites": [["Ca", "2e", 0.25, 0, 0.3814], ["Ru", "2e", 0.25, 0, 0.8088], ["Al", "2a", 0, 0, 0], ["Al", "2f", 0.25, 0.5, 0.0434], ["Al", "4j", 0.0683, 0.5, 0.7009]], "relaxed_in": "r²SCAN", "starting_structure": "a calculated one from the Alexandria database"}, "ground_state": {"method": "r²SCAN", "program": "dft", "energy_above_hull_meV_per_atom": 88, "magnetic_order": "none"}, "notes_on_the_results": {"notes": ["At Ru, a coarser mesh of k-points changes the quadrupole coupling by 0.02 mm/s.", "So its gradient, in 10²¹ V/m², isn't given as a value: Vzz = +0.35 along c and η = 0.38.", "By Löwdin's projections, Ru's d orbitals hold 7.75 electrons, and dxy + dx²−y² − (dxz + dyz)/2 − dz² is −0.04, with z along the axis of Vzz. These counts move charge from anions to cations, so they compare only between sites with like neighbours, and to about 0.03 electron. A positive imbalance makes Vzz more positive, but uneven p orbitals, which aren't counted, often outweigh it."]}, "run_times": {"this_property": ["r²SCAN single point with electric field gradients, 2 runs (12 atoms): 6 s (400 k-points) and 13 s (840 k-points) on 16 vCPUs (AMD EPYC).", "r²SCAN single point (12 atoms, 400 k-points): 9 s on 16 vCPUs (AMD EPYC).", "Together these used 7.5 vCPU-minutes."]}}